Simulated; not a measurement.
{"formula": "Zr2Mn4Al3C3", "space_group": "C2/c", "property": "orbital make-up of the electronic states", "method": {"name": "r²SCAN, with Löwdin's projections of the states", "program": "our DFT code", "known_error": "In our tests on 61 crystals, our DFT code and VASP agreed within 0.05 eV on a centre and 1 point on a share nine times in ten, but another choice of orbitals often changes a share by 10 to 60% of itself, and typically moves a centre by 0.1 eV, or by 0.3 for an early metal's d and 0.7 for a metal's p."}, "notes": ["Our DFT code projects the states on free atoms' orbitals, made orthogonal by Löwdin's method, and our own script averages over energy, so counts and shares are approximate.", "A shell's centre is the mean energy of the middle 80% of its filled states, over all its element's atoms, and its marks are the means around their 10% and 90% points. Its count includes its share of the bonds, so a formally empty shell has one too.", "Energies are from the Fermi level, and states are counted down to −12 eV, or −17 for Zr 4d, Al 3p and C 2p. A shell may have gaps between its marks, so its centre is a mean and needn't be a level. Weight in a distant band can pull a mark far out, and the centre too.", "Densities of states are of both spins, and are converged to about 5%, except beside narrow peaks and in dips. Those at the Fermi level are averaged over about 0.1 eV, so beside a steep edge they take in its tail.", "The rest of the states lies in shells that aren't named, such as most elements' outer s, or in no orbital, as between the atoms. Most metals' empty p shells aren't projected on, so their neighbours' counts and shares take in part of that weight.", "The remaining notes are on the crystal's structure and ground state.", "A non-collinear magnetic order, of which none was calculated, may be lower.", "r²SCAN can give a metal moments that are too large, or that the real one lacks, and can choose the wrong order."], "values": {"filled_shells": {"Zr 4d": {"electrons_per_atom": 3.1, "centre_eV": -2.79, "lower_mark_eV": null, "upper_mark_eV": -0.4}, "Mn 3d": {"electrons_per_atom": 5.7, "centre_eV": -2.58, "lower_mark_eV": -5.2, "upper_mark_eV": -0.6}, "Al 3p": {"electrons_per_atom": 2.5, "centre_eV": -3.5, "lower_mark_eV": -7.4, "upper_mark_eV": -1.1}, "C 2p": {"electrons_per_atom": 3.3, "centre_eV": -4.28, "lower_mark_eV": -5.9, "upper_mark_eV": -1.6}}, "states_at_the_fermi_level_per_eV_per_atom": 0.35, "mean_states_per_eV_per_atom_in_ranges_from_the_fermi_level": {"−1.5 to 0 eV": 0.63, "−0.3 to 0 eV": 0.5, "0 to 0.3 eV": 0.31, "0 to 1.5 eV": 0.42}, "shares_at_the_fermi_level_percent": {"Mn 3d": 56, "Zr 4d": 20, "Al 3p": 8, "C 2p": 8, "the rest": 7}, "states_at_the_fermi_level_per_eV_per_atom_of_its_element": {"Zr 4d": 0.43, "Mn 3d": 0.59, "Al 3p": 0.12, "C 2p": 0.11}}, "structure": {"cell": {"a": 9.081, "b": 5.246, "c": 13.139, "beta": 103.26}, "sites": [["Zr", "8f", 0.0443, 0.0851, 0.8872], ["Mn", "8f", 0.1079, 0.4097, 0.0763], ["Mn", "8f", 0.2251, 0.4151, 0.423], ["Al", "4e", 0, 0.4234, 0.25], ["Al", "8f", 0.2462, 0.1593, 0.2497], ["C", "4c", 0.25, 0.25, 0], ["C", "8f", 0.0876, 0.2566, 0.5009]], "relaxed_in": "r²SCAN", "starting_structure": "a calculated one from the Open Quantum Materials Database"}, "ground_state": {"method": "r²SCAN", "program": "our DFT code", "energy_above_hull_meV_per_atom": 59, "magnetic_order": "antiferromagnetic"}, "notes_on_the_results": {"notes": ["Part of Zr 4d lies far down, among the s bands, which pull its lower mark down to −7.9 eV, so that isn't given as a value.", "Within 1.5 eV of the Fermi level the density of states, per eV and atom and averaged over about 0.1 eV, is highest (0.80) at −0.85 eV. Within 1.5 eV of the Fermi level it is lowest (0.30) at +0.20 eV."]}, "run_times": {"this_property": ["Our DFT code, r²SCAN single point with density of states (48 atoms, 84 k-points, 624-point k-mesh for the density of states, spin-polarised): 9.2 min on 16 vCPUs (AMD EPYC)."]}}